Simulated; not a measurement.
{"formula": "MgHgS2", "space_group": "R-3m", "property": "relaxed structure and formation energy", "method": {"name": "r²SCAN", "program": "our DFT code", "known_error": "On compounds other than oxides and halides in our tests, it missed measured formation enthalpies by 0.06 eV per atom and volumes by 1.6% on average. Its competing phases and elements may have used any of our builds. Put on one zero, their energies agreed within 0.13 meV per atom in nine of ten, but about one magnetic run in fifty ended in another state."}, "notes": ["A learned potential took the relaxation's first steps, and DFT finished it. No distortion of lower symmetry was looked for, except any that an order of spins or orbitals brings, so the crystal may be unstable against one.", "The values with spin–orbit coupling rest on a further run, with no atom moved. All the others leave it out. In our tests on six compounds, our DFT code and VASP differed by 0.01 eV per atom on average in the coupling's effect on the formation energy.", "The hull is built from a list of measured and predicted phases of these elements, in the same method. Most of those were relaxed by a learned potential and then loosely by DFT, which in a few left the potential's cell as it was.", "The formation energy is relative to hcp Mg, solid Hg and orthorhombic S₈.", "The gap in r²SCAN is typically 20 to 30% too narrow, by our tests."], "caution": "Some of these results are doubtful; see the notes after them.", "values": {"formation_energy_eV_per_atom": -0.891, "energy_above_hull_meV_per_atom": 68, "cohesive_energy_eV_per_atom": 2.91, "band_gap_eV": 1.93, "gap_is_direct": false, "least_direct_gap_eV": 2.4, "density_g_per_cm3": 4.97, "volume_Å3_per_atom": 24.13, "magnetic_order": "none", "formation_energy_with_spin_orbit_eV_per_atom": -0.902, "band_gap_with_spin_orbit_eV": 1.9, "least_direct_gap_with_spin_orbit_eV": 2.4, "dimensions_of_bonding": 3, "is_polar": false, "nearest_neighbours_Å": {"Hg–S": 2.31, "Mg–S": 2.61}, "neighbours": {"Mg": "6 S at 2.61 Å [MgS₆ octahedron, angles 82 to 98°]", "Hg": "2 S at 2.31 Å (180° apart)", "S": "1 Hg at 2.31 Å and 3 Mg at 2.61 Å"}, "shortest_distances_of_other_pairs_Å": {"Mg–Mg": 3.94, "Hg–Hg": 3.94}, "lowest_mixture_of_other_formulas": [{"formula": "HgS", "space_group": "P3_221", "share_of_atoms": 0.5, "formation_energy_eV_per_atom": -0.24, "structure_is_from": "the Materials Project"}, {"formula": "MgS", "space_group": "Fm-3m", "share_of_atoms": 0.5, "formation_energy_eV_per_atom": -1.677, "structure_is_from": "the Materials Project"}], "energy_above_that_mixture_meV_per_atom": 68}, "structure": {"cell": {"a": 3.943, "c": 21.51}, "sites": [["Mg", "3a", 0, 0, 0], ["Hg", "3b", 0, 0, 0.5], ["S", "6c", 0, 0, 0.3924]], "relaxed_in": "r²SCAN", "before_relaxation": {"source": "a calculated one from the Alexandria database", "space_group": "R-3m", "cell": {"a": 3.996, "c": 21.588}, "sites": [["Mg", "3a", 0, 0, 0], ["Hg", "3b", 0, 0, 0.5], ["S", "6c", 0, 0, 0.3914]]}}, "notes_on_the_results": {"notes": ["In a separate calculation of its elastic constants at 0 K, a strain lowered the structure's energy, so it came out mechanically unstable. These values are for it undistorted.", "Through its 6 S, Mg shares edges with 6 Mg. That count leaves out Hg.", "Another structure of this formula, one from Alexandria in space group Pna2_1, lies 33 meV per atom below the crystal. That structure has a formation energy of −0.924 eV per atom and 24.4 Å³ per atom, and is listed with 16 atoms in its primitive cell. On its own mesh of k-points, that structure's gap is 1.8 eV in r²SCAN.", "No moments survive from a start with parallel spins.", "The band gap is indirect, from a point near k = (0, 0.1, 1.25) to Γ. The least direct gap lies at a point near k = (0, 0.02, 0.08). Here k is in the reciprocal axes of the conventional cell."]}, "run_times": {"relaxation_and_ground_state": ["The learned potential PET-MAD, first guess at the structure, which DFT may not use (4 atoms): 13 s on 4 vCPUs (AMD EPYC).", "Our DFT code, r²SCAN single point, 3 runs (4 atoms): from 5 s (64 k-points) to 6 s (400 k-points) on 4 vCPUs (AMD EPYC), summing to 17 s.", "Our DFT code, r²SCAN relaxation (4 atoms, 108 k-points, 4 steps): 8 s on 4 vCPUs (AMD EPYC).", "Our DFT code, r²SCAN single point with band energies, 5 runs (4 atoms, 108 k-points): from 5 s (bands at 9 k-points) to 7 s (bands at 43 k-points) on 4 vCPUs (AMD EPYC), summing to 30 s.", "Our DFT code, r²SCAN+SOC single point with band energies (4 atoms, 64 k-points, bands at 12 k-points): 6 s on 4 vCPUs (AMD EPYC).", "Together these used 4.9 vCPU-minutes."]}}